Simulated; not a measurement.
{"formula": "ScVAu4", "space_group": "P4/mmm", "property": "magnetic moments under pressure", "method": {"name": "r²SCAN, from cells of slightly less and more volume with the shape and atoms relaxed, at 0 K", "program": "dft", "known_error": "In our tests of r²SCAN on three strongly magnetic metals, the net moment's fall with pressure was within 12% of the measured one in two of them, but three times too small in YFe₂, and in 29 crystals whose d ln m/d ln V was 1 or more, another meta-GGA found no magnetic order in half, and typically differed by a factor of two in the rest."}, "notes": ["The values leave out spin–orbit coupling.", "The remaining notes are on the crystal's structure and ground state.", "r²SCAN can give a metal moments that are too large, or that the real one lacks, and can choose the wrong order."], "caution": "The crystal's structure or ground state is in some doubt; see the notes after the results.", "structure": {"cell": {"a": 3.486, "c": 8.632}, "sites": [["Sc", "1a", 0, 0, 0], ["V", "1d", 0.5, 0.5, 0.5], ["Au", "2g", 0, 0, 0.3404], ["Au", "2h", 0.5, 0.5, 0.1685]], "relaxed_in": "r²SCAN", "starting_structure": "a calculated one from the Open Quantum Materials Database"}, "values": {"log_moment_slope_with_log_volume": 0.9, "hydrostatic_bulk_modulus_GPa": 135}, "ground_state": {"method": "r²SCAN", "program": "dft", "energy_above_hull_meV_per_atom": 2, "magnetic_order": "antiferromagnetic"}, "notes_on_the_results": {"notes": ["With 2% less and more volume (steps of 0.02 in ln V), and the shape and atoms relaxed, in the same magnetic order, the pressure changes by +2.86 and −2.56 GPa, which is a bulk modulus of 135 GPa. Each 1% of volume changes a by 0.38% and c by 0.24%.", "The integral of the spin density's size, which is 0.47 μB per atom, changes by −1.83% when squeezed and by +1.78% when stretched, so d ln m/d ln V is 0.90.", "The remaining notes are on the crystal's structure and ground state.", "In its magnetic order, a distortion strains the crystal by up to 1.7%, which is averaged out in the structure that is given."]}, "run_times": {"this_property": ["r²SCAN relaxation in a fixed cell, 8 runs (12 atoms, 400 k-points, spin-polarised): from 17 s (1 step) to 36 s (3 steps) on 16 vCPUs, summing to 3.6 min."]}}